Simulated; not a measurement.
{"formula": "SrCu3Sn4O12", "space_group": "Im-3", "property": "surface energy and band edges", "of": {"face": "(1 0 0)", "terminations": ["Cu (out of SrCu3O4), with 2 O at 1.33 Å beneath it as cut", "SrCu2O4 (out of SrCu3O4), with 2 O at 1.33 Å beneath it as cut"]}, "method": {"name": "r²SCAN on a slab", "program": "dft"}, "notes": ["The cut shares one plane's atoms unevenly between the two sides, and a face that ends in a whole plane can have very different values.", "The cut breaks 6.8 Cu–O (1.98 Å), 6.8 Sn–O (2.07 Å) and 6.8 Sr–O (2.73 Å) bonds per nm², for the two new faces together.", "The slab's two sides differ, so its energy and stress are their means, and any pair of numbers is in the order of the terminations.", "The slab is bare and stoichiometric. A learned potential (PET-OMat) chose its cut.", "The values leave out spin–orbit coupling.", "The remaining notes are on the crystal's structure and ground state.", "r²SCAN can choose the wrong magnetic order, or give one to a crystal that really has none."], "caution": "Some of these results are doubtful; see the notes after them.", "values": {"mean_surface_energy_J_per_m2": null, "ionisation_energy_eV": null, "electron_affinity_eV": null}, "structure": {"cell": {"a": 7.695}, "sites": [["Sr", "2a", 0, 0, 0], ["Cu", "6b", 0, 0.5, 0.5], ["Sn", "8c", 0.25, 0.25, 0.25], ["O", "24g", 0, 0.1726, 0.3097]], "relaxed_in": "r²SCAN", "starting_structure": "a calculated one from the Materials Project", "slab": {"atoms": 100, "thickness_A": 19.2, "surface_cell": {"a": 7.7, "b": 7.7, "gamma": 90.0}}}, "ground_state": {"method": "r²SCAN", "program": "dft", "energy_above_hull_meV_per_atom": 23, "magnetic_order": "ferromagnetic"}, "notes_on_the_results": {"notes": ["As cut, the slab has an electric field inside, from a polar cut or from charge that passes between its sides, and it wasn't relaxed. Another termination of this face needn't have one. Such a field tilts a slab's levels, and makes its energy depend on its thickness. So its figures are unreliable, and none is given as a value.", "The remaining notes are on the crystal's structure and ground state.", "Without a U, the gap in r²SCAN of a compound with moments on an open d shell can be several times too narrow."], "on_the_method": {"known_error": "None applies, since it gives no value."}}, "run_times": {"this_property": ["The learned potential PET-OMat, first guess at the structure, which DFT may not use (20 atoms): 8 s on 4 vCPUs (AMD EPYC).", "The learned potential PET-OMat, screening and relaxations of candidate slabs, 4 runs: from 1.8 min (at most 96 atoms, 1 face) to 7.5 min (at most 200 atoms, 6 faces) on 16 vCPUs (AMD EPYC), summing to 14 min.", "r²SCAN single point, 17 runs (spin-polarised): from 20 s (40 atoms, 9 k-points, cell with vacuum) to 13 min (100 atoms, 64 k-points, cell with vacuum) on 16 vCPUs, summing to 65 min.", "r²SCAN single point, 5 runs (20 atoms, spin-polarised): from 41 s (64 k-points) to 2.1 min (175 k-points) on 4 vCPUs (Intel Xeon), summing to 5.9 min.", "r²SCAN single point, 3 runs (120 atoms, 45 k-points, spin-polarised, cell with vacuum): 22 to 27 min each on 32 vCPUs (Intel Xeon), summing to 74 min.", "r²SCAN relaxation in a fixed cell, 6 runs (spin-polarised, cell with vacuum): from 56 s (60 atoms, 16 k-points, 5 steps) to 21 min (80 atoms, 24 k-points, 6 steps) on 16 vCPUs, summing to 32 min.", "r²SCAN relaxation in a fixed cell (120 atoms, 24 k-points, spin-polarised, cell with vacuum, 20 steps): 59 min on 32 vCPUs (Intel Xeon).", "r²SCAN single point with band energies, 2 runs (spin-polarised, cell with vacuum): 89 s (60 atoms, 25 k-points, bands at 13 k-points) and 12 min (100 atoms, 16 k-points, bands at 16 k-points) on 16 vCPUs.", "r²SCAN single point with band energies (20 atoms, 32 k-points, bands at 1 k-point, spin-polarised): 20 s on 4 vCPUs (Intel Xeon).", "r²SCAN single point with band energies (120 atoms, 45 k-points, bands at 17 k-points, spin-polarised, cell with vacuum): 30 min on 32 vCPUs (Intel Xeon).", "HSE06 single point, 3 runs (spin-polarised): from 32 s (20 atoms, 32 k-points) to 14 min (60 atoms, 9 k-points, cell with vacuum) on 16 vCPUs, summing to 17 min.", "HSE06 single point (80 atoms, 8 k-points, spin-polarised, cell with vacuum): 16 min on 32 vCPUs (Intel Xeon).", "Together these used 134 vCPU-hours.", "These runs were for 5 cuts of its faces together."]}}